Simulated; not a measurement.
{"series": "Core levels after adsorption of single atoms on TiN(111), with a full layer of O in the places of the next N, and H on one O in three", "what_changes": "the element", "about": "These values are gathered from the members' own records, and the series may have further members that aren't given here. A pair of members is compared in the methods that have both. The methods disagree on it if two put it in opposite orders, each by more than any stated margin, and it's otherwise too close to tell if one is within that margin. Signs are counted likewise. A percentage is null where the mean size is within the margin. Agreement between methods doesn't show that they're right.", "quantities": [{"quantity": "shift from the substrate's own line, of a surface atom that the species has changed, in eV", "methods_and_checks": ["Plane-wave PAW DFT in VASP 6.6.1, as the difference of total energies with and without a core hole, corrected on a surface for the hole's periodic images. Each functional takes the same structure, which r²SCAN+rVV10 in our DFT code relaxed, mostly from a learned potential's proposal. Each element's binding energies are tied to one measured line, so the functionals' agreement on their size shows little, and it's their changes between members that test them. The runs have a frozen core, and on our test molecules r²SCAN's 2p shifts of Al, Si, P and S were on average 6 to 7% larger than all-electron PySCF's, by up to 0.6 eV, and some metals' were off by as large a share or more. A small shift whose initial- and final-state parts nearly cancel can be off by a larger one. A member with unlike atoms of an element gives the sort that its note names. Unless the quantity names an element, that atom can be of another element from one member to the next, as the one that binds comes first. Outside metals each face has its own zero, its vacuum level, so a change of binding energy between faces includes that of their potentials, and spectra wouldn't show it as it stands. Members can differ in their site and coverage, and their own records have the known errors."], "members": [{"member": "N", "note": "2p3/2 of surface Ti bonded to 3 O, and to N of the species; its sort is unchecked against measurements", "r²SCAN": 1.12, "RPBE": 0.97, "PBEsol": 0.91}, {"member": "O", "note": "2p3/2 of surface Ti bonded to 3 O, and to O of the species; its sort is unchecked against measurements", "r²SCAN": 1.38, "RPBE": 1.23, "PBEsol": 1.19}, {"member": "F", "note": "2p3/2 of surface Ti bonded to 3 O, and to F of the species; its sort is unchecked against measurements", "r²SCAN": 1.26, "RPBE": 1.17, "PBEsol": 1.16}, {"member": "Cl", "note": "2p3/2 of surface Ti bonded to 3 O, and to Cl of the species; its sort is unchecked against measurements", "r²SCAN": 0.98, "RPBE": 0.9, "PBEsol": 0.89}], "agreement": {"margin": 0.1, "all methods": {"on_each_member's_sign": {"agree": 4, "disagree": 0}, "on_each_pair's_order": {"agree": 4, "disagree": 0, "too_close_to_tell": 2}}, "RPBE against r²SCAN": {"on_each_member's_sign": {"agree": 4, "disagree": 0}, "on_each_pair's_order": {"agree": 4, "disagree": 0, "too_close_to_tell": 2}, "mean_difference": -0.118, "mean_absolute_difference_as_percent_of_the_mean_size": 9.9, "mean_absolute_difference_in_changes_between_members_as_percent_of_their_mean_size": 20.1}, "PBEsol against r²SCAN": {"on_each_member's_sign": {"agree": 4, "disagree": 0}, "on_each_pair's_order": {"agree": 4, "disagree": 0, "too_close_to_tell": 2}, "mean_difference": -0.148, "mean_absolute_difference_as_percent_of_the_mean_size": 12.4, "mean_absolute_difference_in_changes_between_members_as_percent_of_their_mean_size": 33.6}}}]}